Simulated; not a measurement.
{"formula": "Cs2CoO3", "space_group": "Cmce", "property": "phonon spectrum", "method": {"name": "harmonic phonons by finite displacements in r²SCAN+U", "program": "The DFT code for the forces and phonopy 4.13 for the interpolation, with our own scripts for the force constants and sums", "known_error": "In our tests of r²SCAN on magnetic insulators, mostly with a U, the highest optical frequency at Γ, without any longitudinal shift, was typically 1% from the measured one and at worst 35% (17 crystals), and the entropy, which lacks the spins' part, up to 22% too low (4)."}, "notes": ["The force constants are from frozen waves at 6 distinct wavevectors, on a superlattice that is at least 11 Å across.", "The LO–TO splitting is from Born charges and ε∞ found by perturbation theory with PBEsol+U, on the crystal as relaxed in PBEsol+U, with a U of 3.32 eV on Co, so the longitudinal modes and the highest frequency are less sure than the rest.", "The optical frequencies at Γ are without the shift of the longitudinal modes.", "The sums over the modes are given whether or not the crystal survives to each temperature, and leave out anharmonicity, thermal expansion and the spins' part.", "An instability between the calculated wavevectors could be missed, as could a weak one to a uniform strain.", "The Debye temperature is that of a Debye spectrum with the same mean frequency, and can lie far from the usual one, which rests on the sound waves.", "The dispersion's lines are in the reciprocal axes of the conventional cell, and run from Γ up to the wave that doubles the primitive cell. A point with * is interpolated, which is least sure for the lowest branches, and can make a real mode imaginary. At ζ = 0 the longitudinal modes have their shift for that direction.", "Wavevectors q are in the reciprocal axes of the conventional cell. After ≡ comes the shortest equivalent one.", "The remaining notes are on the crystal's structure and ground state.", "In our tests on oxides, the gap in r²SCAN with a U missed measured ones by 0.5 eV on average, and was about as often too wide as too narrow.", "r²SCAN+U can choose the wrong magnetic order, or give one to a crystal that really has none."], "structure": {"cell": {"a": 5.995, "b": 12.58, "c": 13.794}, "sites": [["Cs", "8f", 0, 0.0562, 0.1395], ["Cs", "8f", 0, 0.1377, 0.574], ["Co", "8f", 0, 0.2396, 0.3239], ["O", "8e", 0.25, 0.2659, 0.25], ["O", "8f", 0, 0.1044, 0.3563], ["O", "8f", 0, 0.1767, 0.9252]], "relaxed_in": "r²SCAN+U (U = 2.3 eV on Co)", "starting_structure": "a calculated one from the Materials Project"}, "values": {"has_imaginary_modes": false, "highest_frequency_cm-1": 723, "optical_frequencies_at_gamma_cm-1": [28, 33, 34, 35, 46, 46, 50, 51, 60, 64, 66, 67, 68, 70, 72, 74, 75, 76, 77, 80, 84, 87, 96, 108, 108, 112, 118, 123, 124, 127, 137, 150, 151, 152, 157, 209, 210, 210, 216, 216, 224, 228, 229, 276, 285, 286, 288, 290, 294, 303, 304, 304, 315, 344, 348, 357, 358, 597, 597, 655, 670, 684, 688, 690, 709, 712, 716, 716, 717], "highest_longitudinal_frequency_at_gamma_cm-1": 723, "frequencies_at_zone_boundary_cm-1": {"q = (0, 0, 1/2)": [16, 16, 21, 21, 31, 31, 47, 47, 49, 49, 50, 50, 65, 65, 66, 66, 68, 68, 73, 73, 76, 76, 85, 85, 93, 93, 108, 108, 123, 123, 124, 124, 139, 139, 151, 151, 155, 155, 210, 210, 213, 213, 223, 223, 226, 226, 284, 284, 285, 285, 292, 292, 305, 305, 315, 315, 346, 346, 357, 357, 597, 597, 670, 670, 686, 686, 711, 711, 716, 716, 717, 717], "q = (1, 0, 0) ≡ (0, 1, 0)": [25, 30, 36, 36, 44, 47, 49, 52, 52, 54, 56, 56, 58, 58, 61, 62, 65, 70, 72, 75, 81, 81, 82, 90, 93, 102, 108, 110, 111, 113, 122, 124, 133, 133, 149, 153, 155, 158, 209, 210, 210, 216, 216, 221, 221, 224, 275, 284, 284, 288, 290, 294, 297, 302, 309, 320, 348, 351, 357, 358, 597, 597, 655, 656, 698, 698, 700, 713, 714, 716, 717, 720], "q = (1, 0, 1/2) ≡ (0, 1, 1/2)": [30, 30, 42, 42, 43, 43, 51, 51, 52, 52, 56, 56, 58, 58, 64, 64, 67, 67, 74, 74, 76, 76, 83, 83, 97, 97, 110, 110, 114, 114, 123, 123, 133, 133, 152, 152, 156, 156, 209, 209, 213, 213, 216, 216, 224, 224, 281, 281, 284, 284, 292, 292, 298, 298, 317, 317, 349, 349, 357, 357, 597, 597, 656, 656, 697, 697, 709, 709, 716, 716, 717, 717], "q = (1/2, 1/2, 0)": [36, 36, 40, 40, 50, 50, 52, 52, 59, 59, 62, 62, 66, 66, 67, 67, 71, 71, 78, 78, 80, 80, 86, 86, 103, 103, 106, 106, 118, 118, 125, 125, 150, 150, 155, 155, 207, 207, 209, 209, 221, 221, 232, 232, 235, 235, 240, 240, 284, 284, 300, 300, 314, 314, 318, 318, 356, 356, 361, 361, 644, 644, 650, 650, 684, 684, 692, 692, 711, 711, 713, 713], "q = (1/2, 1/2, 1/2)": [36, 36, 40, 40, 51, 51, 53, 53, 59, 59, 60, 60, 64, 64, 67, 67, 74, 74, 77, 77, 81, 81, 85, 85, 104, 104, 105, 105, 121, 121, 123, 123, 151, 151, 154, 154, 208, 208, 208, 208, 226, 226, 228, 228, 238, 238, 238, 238, 292, 292, 293, 293, 315, 315, 316, 316, 359, 359, 359, 359, 645, 645, 650, 650, 685, 685, 691, 691, 712, 712, 712, 712]}, "dispersion_cm-1": {"(ζ, 0, 0)": {"ζ = 0": [0, 0, 0, 28, 33, 34, 35, 46, 46, 50, 51, 60, 64, 66, 67, 68, 70, 73, 74, 75, 76, 77, 80, 84, 87, 96, 108, 112, 118, 118, 123, 124, 127, 137, 150, 151, 157, 161, 209, 210, 210, 216, 217, 224, 228, 229, 276, 285, 286, 288, 294, 303, 304, 304, 312, 315, 344, 348, 357, 358, 597, 639, 655, 670, 684, 688, 690, 709, 712, 716, 716, 717], "ζ = 1/2*": [34, 35, 40, 43, 46, 48, 52, 54, 56, 61, 63, 64, 65, 65, 67, 67, 69, 74, 77, 79, 81, 83, 84, 88, 104, 104, 104, 107, 118, 119, 125, 125, 149, 150, 151, 159, 204, 205, 209, 212, 221, 222, 232, 233, 235, 236, 240, 241, 283, 286, 299, 303, 309, 314, 316, 322, 353, 358, 360, 364, 642, 644, 650, 655, 685, 687, 687, 692, 710, 710, 712, 715], "ζ = 1": [25, 30, 36, 36, 44, 47, 49, 52, 52, 54, 56, 56, 58, 58, 61, 62, 65, 70, 72, 75, 81, 81, 82, 90, 93, 102, 108, 110, 111, 113, 122, 124, 133, 133, 149, 153, 155, 158, 209, 210, 210, 216, 216, 221, 221, 224, 275, 284, 284, 288, 290, 294, 297, 302, 309, 320, 348, 351, 357, 358, 597, 597, 655, 656, 698, 698, 700, 713, 714, 716, 717, 720]}, "(0, ζ, 0)": {"ζ = 0": [0, 0, 0, 28, 33, 34, 35, 46, 46, 50, 54, 60, 64, 66, 67, 68, 70, 72, 74, 75, 76, 77, 80, 84, 96, 108, 108, 108, 112, 118, 123, 124, 127, 137, 150, 152, 157, 166, 209, 210, 210, 216, 217, 224, 228, 231, 276, 285, 286, 288, 290, 294, 303, 304, 304, 315, 344, 351, 357, 358, 597, 597, 655, 670, 684, 688, 709, 712, 712, 716, 717, 723], "ζ = 1/2*": [15, 22, 34, 35, 37, 39, 39, 49, 49, 54, 55, 58, 60, 64, 65, 66, 66, 69, 72, 72, 78, 79, 83, 85, 96, 105, 109, 110, 110, 116, 122, 124, 131, 135, 150, 153, 158, 161, 209, 209, 210, 216, 217, 222, 225, 226, 275, 284, 285, 288, 290, 294, 299, 303, 306, 318, 346, 351, 357, 358, 596, 598, 654, 664, 690, 691, 707, 712, 714, 716, 717, 721], "ζ = 1": [25, 30, 36, 36, 44, 47, 49, 52, 52, 54, 56, 56, 58, 58, 61, 62, 65, 70, 72, 75, 81, 81, 82, 90, 93, 102, 108, 110, 111, 113, 122, 124, 133, 133, 149, 153, 155, 158, 209, 210, 210, 216, 216, 221, 221, 224, 275, 284, 284, 288, 290, 294, 297, 302, 309, 320, 348, 351, 357, 358, 597, 597, 655, 656, 698, 698, 700, 713, 714, 716, 717, 720]}, "(0, 0, ζ)": {"ζ = 0": [0, 0, 0, 31, 33, 34, 35, 46, 46, 50, 51, 62, 64, 66, 67, 68, 70, 72, 75, 75, 76, 77, 80, 84, 87, 96, 108, 108, 118, 123, 123, 124, 137, 146, 150, 151, 152, 157, 209, 210, 210, 216, 217, 224, 228, 229, 276, 285, 286, 290, 293, 294, 303, 304, 311, 315, 344, 348, 357, 358, 597, 597, 669, 670, 684, 690, 706, 709, 712, 716, 717, 720], "ζ = 1/4*": [7, 11, 19, 24, 29, 35, 39, 47, 48, 50, 51, 59, 63, 65, 66, 67, 70, 70, 73, 74, 75, 76, 82, 86, 89, 95, 108, 108, 121, 123, 124, 124, 138, 144, 150, 151, 153, 157, 209, 210, 210, 215, 218, 225, 227, 228, 278, 285, 285, 290, 291, 294, 303, 305, 313, 315, 345, 347, 357, 358, 597, 597, 670, 670, 685, 689, 710, 710, 712, 714, 719, 719], "ζ = 1/2": [16, 16, 21, 21, 31, 31, 47, 47, 49, 49, 50, 50, 65, 65, 66, 66, 68, 68, 73, 73, 76, 76, 85, 85, 93, 93, 108, 108, 123, 123, 124, 124, 139, 139, 151, 151, 155, 155, 210, 210, 213, 213, 223, 223, 226, 226, 284, 284, 285, 285, 292, 292, 305, 305, 315, 315, 346, 346, 357, 357, 597, 597, 670, 670, 686, 686, 711, 711, 716, 716, 717, 717]}}, "density_of_states": {"bin_width_cm-1": 40, "percent_of_modes": [5, 24, 12, 9, 2, 12, 2, 11, 4, 2, 0, 0, 0, 0, 0, 2, 3, 11, 0]}, "mean_frequency_cm-1": 244, "mean_frequency_by_element_cm-1": {"Cs": 66, "Co": 288, "O": 349}, "debye_temperature_of_the_mean_frequency_K": 469, "widest_gap_cm-1": 229, "branch_groups": [{"branches": 56, "range_cm-1": [0, 324], "kinetic_energy_percent": {"O": 43, "Cs": 43, "Co": 14}}, {"branches": 4, "range_cm-1": [344, 367], "kinetic_energy_percent": {"Co": 53, "O": 47}}, {"branches": 4, "range_cm-1": [596, 670], "kinetic_energy_percent": {"O": 82, "Co": 18}}, {"branches": 8, "range_cm-1": [682, 723], "kinetic_energy_percent": {"O": 83, "Co": 17}}], "zero_point_energy_meV_per_atom": 45.4, "vibrational_free_energy_meV_per_atom": {"50 K": 44, "100 K": 39, "200 K": 19, "298 K": -11, "600 K": -142, "1000 K": -373}, "vibrational_entropy_J_per_K_mol_atoms": {"50 K": 5.9, "100 K": 13.6, "200 K": 25.0, "298 K": 33.1, "600 K": 49.0, "1000 K": 61.3}, "isochoric_heat_capacity_J_per_K_mol_atoms": {"50 K": 8.5, "100 K": 13.9, "200 K": 18.9, "298 K": 21.3, "600 K": 23.8, "1000 K": 24.5}, "isochoric_specific_heat_at_298_K_J_per_g_K": 0.343, "mean_on_site_force_constant_N_per_m": {"Cs": 39, "Co": 429, "O": 160}, "rms_displacement_along_one_axis_at_298_K_Å": {"Cs": 0.142, "Co": 0.101, "O": 0.133}, "rms_displacement_along_one_axis_at_0_K_Å": {"Cs": 0.047, "Co": 0.042, "O": 0.069}, "rms_displacement_by_axis_at_298_K_Å": {"Cs": {"a": 0.126, "b": 0.148, "c": 0.15}, "Co": {"a": 0.086, "b": 0.114, "c": 0.1}, "O": {"a": 0.124, "b": 0.143, "c": 0.13}}}, "ground_state": {"method": "r²SCAN+U", "program": "dft", "energy_above_hull_meV_per_atom": 0, "magnetic_order": "antiferromagnetic"}, "notes_on_the_results": {"notes": ["The zone's boundary is listed only where a wave doubles the cell. The softest mode there has 72% of its kinetic energy on Cs, 15% on Co and 13% on O, and moves the atoms mostly along b.", "The forces are those of its calculated antiferromagnetic order at 0 K."]}, "run_times": {"this_property": ["r²SCAN+U single point, 97 runs (spin-polarised): from 50 s (48 atoms, 32 k-points) to 6.7 min (96 atoms, 16 k-points) on 16 vCPUs, summing to 4.8 h.", "PBEsol+U single point (48 atoms, 8 k-points, spin-polarised): 45 s on 4 vCPUs (AMD EPYC).", "PBEsol+U single point (48 atoms, 40 k-points, spin-polarised): 32 s on 16 vCPUs (AMD EPYC).", "PBEsol+U relaxation (48 atoms, 8 k-points, spin-polarised, 6 steps): 23 s on 16 vCPUs (AMD EPYC).", "PBEsol+U single point with band energies, 3 runs (48 atoms, 40 k-points, spin-polarised): from 48 s (bands at 15 k-points) to 83 s (bands at 39 k-points) on 16 vCPUs (AMD EPYC), summing to 3.2 min.", "PBEsol+U DFPT permittivity and Born charges with their ground state (48 atoms, 24 k-points, further k-points of its own for the field's response, spin-polarised): 2.8 min on 16 vCPUs (AMD EPYC).", "phonopy, phonon spectrum and thermal properties from given force constants (24 atoms): 6 s on 4 vCPUs (AMD EPYC).", "phonopy, phonon density of states from given force constants (24 atoms): 4 s on 4 vCPUs (AMD EPYC).", "phonopy, phonon dispersion from given force constants (24 atoms): 2 s on 4 vCPUs (AMD EPYC).", "Together these used 79 vCPU-hours."]}}